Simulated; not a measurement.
{"property": "migration barrier of a dopant or an impurity", "host": "Rh", "host_structure": "fcc", "guest": "O", "defect": "interstitial O", "definition": "The highest point of the lowest path that was found on which the guest can travel without end in at least one direction, counted from the defect's lowest form (a form is a relaxed local minimum). As for diffusion in equilibrium, the path needn't pass through that form, though a guest that starts there has to get out of it first. The guest may take a host atom's site while that atom stays beside it (within 3.3 Å for the lowest form, unless the path has a lower one, and about 4.7 Å on the way). It leaves out the energy to form the defect, and any trapping at others.", "method": "Plane-wave PAW DFT in our DFT code, on the host's r²SCAN lattice, with the supercell fixed and all atoms free. Forms were relaxed from many starts and joined by climbing-image elastic bands, in r²SCAN at 420 eV, in 108 sites with 2×2×2 k-points. In all it took 12 relaxations and 8 bands in r²SCAN. r²SCAN's barrier is from single points on the deciding structures, at 520 eV with 4×4×4 k-points. It has no spin polarisation. There is no zero-point, thermal, spin–orbit or added dispersion term.", "known_errors": "r²SCAN missed 13 measured barriers of H, C, N and O in elemental metals by 0.18 eV on average (at worst 0.60 too high). No compound was checked. The search can miss a lower form or path. A second one, with other random starts and twice the effort, moved 3 of 97 barriers by over 0.1 eV. VASP, on the same structures, came within 0.02 eV of 18 r²SCAN barriers of closed-shell defects in hosts with a gap, on average, and 0.11 at worst.", "migration_barrier_eV": {"r2SCAN": 1.55}, "r2SCAN_barrier_is_for_travel": "in all three dimensions", "directions": {"about": "These are r²SCAN's as relaxed, and those by extent count from form A. Directions and planes are in the conventional cell, and stand for their equivalents, which together may span more dimensions than one path does. All but the lowest had a lighter search, and so are upper bounds.", "r2SCAN_barriers_by_extent_of_travel_eV": {"in all three dimensions": 1.43}}, "path": {"about": "Structures and energies here are r²SCAN's as relaxed, before the final single points, and energies count from form A. A letter stands for all of a form's copies by symmetry, and a hop may be taken either way. Up to five of the lowest forms are listed, with those on the path. Other atoms than those named may lie well off their sites.", "forms": {"A": {"r2SCAN_energy_eV": 0.0, "is": "O between the sites. Nearest to the guest are 4 Rh at 1.91 Å."}, "B": {"r2SCAN_energy_eV": 0.87, "is": "O between the sites. Nearest to the guest are 6 Rh at 2.05 to 2.06 Å."}}, "hops": [{"hop": 1, "between": ["B", "A"], "largest_moves": "O by 1.6 Å", "r2SCAN_energies_along_it_eV": [0.87, 1.08, 1.43, 0.9, 0.22, 0.0], "is_the_highest": true}], "a_sequence_of_hops_that_repeats": [1, 1], "at_the_highest_saddle": "Nearest to the guest are 3 Rh at 1.88 Å."}, "r2SCAN_as_relaxed_by_sites_in_the_supercell_eV": {"108": 1.43}, "structures": {"about": "The cells are the host's r²SCAN ones. The atoms are those within 4.5 Å of the guest, in Å from it, as r²SCAN relaxed them. The saddle needn't lie beside the lowest form.", "space_group": "Fm-3m (225)", "conventional_cell_ang": [[3.8, 0.0, 0.0], [0.0, 3.8, 0.0], [0.0, 0.0, 3.8]], "supercell_ang": [[0.0, 0.0, 11.4], [11.4, 0.0, 0.0], [0.0, 11.4, 0.0]], "lowest_form": ["O 0.00 0.00 0.00", "Rh -1.10 -1.10 -1.10", "Rh -1.10 1.10 1.10", "Rh 1.10 1.10 -1.10", "Rh 1.10 -1.10 1.10", "Rh 2.86 0.96 0.96", "Rh 2.86 -0.96 -0.96", "Rh 0.96 -0.96 -2.86", "Rh 0.96 -2.86 -0.96", "Rh 0.96 2.86 0.96", "Rh -0.96 2.86 -0.96", "Rh -0.96 0.96 -2.86", "Rh 0.96 0.96 2.86", "Rh -2.86 0.96 -0.96", "Rh -0.96 -2.86 0.96", "Rh -0.96 -0.96 2.86", "Rh -2.86 -0.96 0.96", "Rh 2.89 2.89 -0.96", "Rh 0.96 2.89 -2.89", "Rh 2.89 0.96 -2.89", "Rh 0.96 -2.89 2.89", "Rh 2.89 -2.89 0.96", "Rh -2.89 2.89 0.96", "Rh 2.89 -0.96 2.89", "Rh -2.89 -2.89 -0.96", "Rh -0.96 -2.89 -2.89", "Rh -2.89 -0.96 -2.89", "Rh -2.89 0.96 2.89", "Rh -0.96 2.89 2.89"], "highest_saddle": ["O 0.00 0.00 0.00", "Rh -0.57 -0.57 -1.70", "Rh 1.70 -0.57 0.57", "Rh -0.57 1.70 0.57", "Rh 1.46 1.46 -1.46", "Rh -0.48 -2.43 0.48", "Rh -2.43 -0.48 0.48", "Rh -0.48 -0.48 2.43", "Rh 1.44 -2.36 -1.44", "Rh -2.37 1.44 -1.44", "Rh 1.44 1.44 2.37", "Rh 1.45 -0.48 -3.36", "Rh 3.36 -0.48 -1.45", "Rh -0.48 1.45 -3.36", "Rh -0.48 3.36 -1.45", "Rh 3.36 1.45 0.48", "Rh 1.45 3.36 0.48", "Rh -2.40 -2.40 -1.46", "Rh 1.46 -2.40 2.40", "Rh -2.40 1.46 2.40", "Rh -2.37 -2.37 2.38", "Rh -0.47 -2.42 -3.39", "Rh -2.43 -0.47 -3.39", "Rh 3.39 -2.42 0.47", "Rh 3.39 -0.47 2.43", "Rh -2.42 3.40 0.47", "Rh -0.47 3.40 2.43"]}, "warnings_in_any_run_including_those_set_aside": {"cutoff_below_recommended": "The cutoff of 420 eV is below the recommended 500 eV.", "neb_electronic_states": "The barrier may be based on energies from two different electronic states.", "neb_end_point": "The last end point is at least 0.868 eV higher than another geometry on the same side of the energy maximum, so the barrier from this end point is underestimated."}, "run_times": ["a stretch of the search, which is many r²SCAN relaxations and elastic bands, in our DFT code, 2 runs (109 atoms): 3,073 to 6,160 s each on 16 vCPUs (AMD EPYC).", "r²SCAN single point, at the higher cutoff and on the finer mesh, in our DFT code, 2 runs (109 atoms): 330 to 416 s each on 16 vCPUs (AMD EPYC)."]}